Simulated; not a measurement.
{"formula": "Fe3Ni3Pt2", "space_group": "Pmmm", "property": "Bader charges", "method": {"name": "r²SCAN, with Bader's analysis of the density", "program": "our DFT code", "known_error": "In our tests on over 100 crystals, our DFT code's and VASP's mean charges of an element differed by 0.01 e in the median, and by about 0.3 e at most, in perchlorates, where our DFT code's match a calculation with all the electrons."}, "notes": ["Sites are numbered by element in the order of the structure's list, and are given only where an element's atoms differ by 0.05 e or more.", "A Bader charge is not an oxidation state: in a salt it's usually smaller, and in an alloy it also counts how the atoms share the space.", "Our own script averages the atoms' charges, and gives any maximum of the density on a bond between two like atoms of a non-metal or metalloid to those atoms.", "Electrons between the atoms, as in an electride, count as an atom's unless the density has a maximum there.", "The values leave out spin–orbit coupling.", "The remaining notes are on the crystal's structure and ground state.", "r²SCAN puts the magnetic metals Cr, Fe and Co too low in energy beside many of their compounds, so one that has been made can seem unstable, most of all where that element is among its competing phases.", "r²SCAN can give a metal moments that are too large, or that the real one lacks, and can choose the wrong order."], "values": {"mean_charges_e": {"Fe": 0.62, "Ni": 0.05, "Pt": -1.0}, "charges_of_unlike_sites_e": {"Fe1": 0.58, "Fe2": 0.72, "Fe3": 0.56, "Ni1": 0.09, "Ni2": 0.03}, "mean_basin_volumes_Å3": {"Fe": 10.3, "Ni": 11.0, "Pt": 17.9}}, "structure": {"cell": {"a": 3.665, "b": 3.678, "c": 7.381}, "sites": [["Fe", "1a", 0, 0, 0], ["Fe", "1c", 0, 0, 0.5], ["Fe", "1f", 0.5, 0.5, 0], ["Ni", "1h", 0.5, 0.5, 0.5], ["Ni", "2s", 0.5, 0, 0.2553], ["Pt", "2r", 0, 0.5, 0.2527]], "relaxed_in": "r²SCAN", "starting_structure": "a calculated one from the Alexandria database"}, "ground_state": {"method": "r²SCAN", "program": "our DFT code", "energy_above_hull_meV_per_atom": 2, "magnetic_order": "ferromagnetic"}, "run_times": {"this_property": ["Our DFT code, r²SCAN single point with Bader charges (8 atoms, 900 k-points, spin-polarised): 40 s on 16 vCPUs (AMD EPYC)."]}}